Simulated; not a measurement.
{"formula": "Sc4GaSnN", "space_group": "Cmcm", "property": "electric field gradients and quadrupole couplings", "method": {"name": "r²SCAN", "program": "dft", "known_error": "In our tests on 74 crystals, 83 quadrupole couplings of various elements lay typically 10% from the measured ones, and within 25% four times in five, though small ones can be far off."}, "notes": ["The gradients are for atoms at rest. Vzz is the tensor's principal value of largest size. A coupling is the size of eQVzz/h, for the isotope's tabulated quadrupole moment Q (Stone, IAEA, INDC(NDS)-0833, 2021). A site's number counts its element's sites in the structure's order.", "Spin–orbit coupling is left out, which can move the gradients at and beside Sn. In our tests it moved some heavy elements' by next to nothing, and Bi's in Bi₂Se₃ by over half."], "caution": "Some of these results are doubtful; see the notes after them.", "structure": {"cell": {"a": 6.102, "b": 14.727, "c": 6.107}, "sites": [["Sc", "4c", 0, 0.0873, 0.25], ["Sc", "4c", 0, 0.405, 0.25], ["Sc", "8d", 0.25, 0.25, 0], ["Ga", "4c", 0, 0.8868, 0.25], ["Sn", "4c", 0, 0.6049, 0.25], ["N", "4c", 0, 0.2488, 0.25]], "relaxed_in": "r²SCAN", "starting_structure": "a calculated one from the Alexandria database"}, "values": {"sites": {"Sc1": {"Vzz_1e21_V_per_m2": -2.24, "asymmetry": 0.04, "isotope": "45Sc", "quadrupole_coupling_size_MHz": 11.9, "highest_NQR_line_MHz": 2.55}, "Sc2": {"Vzz_1e21_V_per_m2": -3.15, "asymmetry": 0.09, "isotope": "45Sc", "quadrupole_coupling_size_MHz": 16.7, "highest_NQR_line_MHz": 3.58}, "Sc3": {"Vzz_1e21_V_per_m2": -8.16, "asymmetry": 0.23, "isotope": "45Sc", "quadrupole_coupling_size_MHz": 43.4, "highest_NQR_line_MHz": 9.26}, "Ga": {"Vzz_1e21_V_per_m2": -1.79, "asymmetry": 0.0, "Vzz_axis": "along b (towards a neighbouring Sc)", "isotope": "69Ga", "quadrupole_coupling_size_MHz": 7.4, "highest_NQR_line_MHz": 3.7}, "Sn": {"Vzz_1e21_V_per_m2": -4.56, "asymmetry": 0.17}, "N": {"Vzz_1e21_V_per_m2": 2.54, "asymmetry": 0.01, "isotope": "14N", "quadrupole_coupling_size_MHz": 1.26, "highest_NQR_line_MHz": 0.947}}}, "ground_state": {"method": "r²SCAN", "program": "dft", "energy_above_hull_meV_per_atom": 42, "magnetic_order": "none"}, "notes_on_the_results": {"notes": ["By Löwdin's projections, Ga's p orbital along the axis of Vzz holds 1.02 electrons, and the two across it 0.97 each on average. These counts move charge from anions to cations, so they compare only between sites with like neighbours, and to about 0.03 electron. In our tests an imbalance of under 0.2 electron followed the gradient poorly.", "At Sc1, Sc2, Sc3, Sn and N, a coarser mesh of k-points may change the gradient by up to a quarter, or by 0.04 × 10²¹ V/m² where it is small.", "The remaining notes are on the crystal's structure and ground state.", "The ground state's bands, in r²SCAN, touch or overlap only slightly, and that functional can close a real gap."]}, "run_times": {"this_property": ["r²SCAN single point with electric field gradients, 2 runs (14 atoms): 12 s (320 k-points) and 19 s (864 k-points) on 16 vCPUs (AMD EPYC).", "r²SCAN single point (14 atoms, 320 k-points): 18 s on 16 vCPUs (AMD EPYC).", "Together these used 13 vCPU-minutes."]}}